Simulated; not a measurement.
{"material": "amorphous ZrO₂", "defect": "Pb in place of Zr", "method": "These results are calculated by density functional theory, in the hybrid HSE06 unless a key names another functional. The film is modelled by 6 periodic cells, with no surface, which were chosen from 12 for a low energy and a wide gap. First the learned potential PET-MAD-S 1.6 quenched them from the melt at about 70 K/ps, with springs to keep hot anions from pairing. r²SCAN then aged each by keeping whichever of over 100 local disturbances lowered it, and r²SCAN+rVV10 relaxed it to zero stress. Plain r²SCAN then relaxed its atoms once more. Each site is a random Zr atom of a cell. The film only relaxes about the defect, and isn't melted or annealed with it, so an impurity that was there during growth may be bonded otherwise. Our plane-wave PAW DFT code relaxed each charge at fixed volume and spin, first in r²SCAN (500 eV) from distorted starts and from the neighbouring charges' structures, and then in HSE06 (450 eV) from the best of those, at Γ. Spin–orbit coupling and zero-point motion are left out. Charged cells have Kumagai and Oba's correction, and vertical levels that of Gake et al., both in our own code, with the film's dielectric constants from perturbation theory in r²SCAN, at Γ in one to three of its cells.", "known_error": "In our tests, mostly on vacancies, H and main-group guests in oxides and nitrides, a site's thermodynamic level in HSE06 moved by 0.05 eV in VASP at the same structures (root mean square), by 0.2 in a cell four times as large, and by 0.2 with 60% more starts, which moved a mean of six sites by 0.1. Most hardly moved, and a few by 1 eV or more. Those starts moved HSE06's vertical levels by 0.4 eV, and formation energies in both HSE06 and r²SCAN by 0.2, apart from two sites in Si₃N₄. Where we compared them, HSE06's gaps of such cells lay from about 1.5 eV under measured ones (SiO₂ and AlN) to about 1 over (Nb₂O₅), so whether a level near an edge is in a real film's gap isn't settled.", "check_against_measurements": "In HSE06, eleven vertical levels in amorphous oxides were 0.9 eV from measured absorption, photoemission and detrapping energies (root mean square), which misses our bar of 0.6, though an absorption also has the attraction that these leave out. The error in a change was 1.2 eV, against 2.1 for predicting none. HSE06's thermodynamic levels in two silicate glasses failed against redox potentials in melts: under 80% of pairs were in order, and changes were worse than predicting none. A melt compensates each charge and these cells don't, and the errors follow the defect's charge, by about 1 eV for each unit.", "definitions": "A level is the Fermi level at which two relaxed charges are equal in energy, whatever barrier lies between them. A vertical level keeps the atoms of its first charge, and has no attraction between electron and hole. Each method's edges are its own highest filled and lowest empty levels of the same cell with nothing added. They can be tail states, and they and the film's own traps can lie on the miscoordinated atoms that a fast quench leaves. U is the level at which a charge gains an electron less that at which it loses one. It is given only at sites where every carrier is on or beside the defect, and the spin on the Pb changes in both steps with no bond between anions made or broken, so its mean needn't be the difference of the mean levels. A carrier counts as spread if under about half of it lies in a sphere of 15 atoms' volume. So small a cell can't hold a shallow, hydrogen-like state. A state with no unpaired electron is spin-restricted. Each method has its own state of each charge, which is the lowest that it found, except that one with a spread carrier has to be 0.7 eV lower to count, and one with a carrier trapped elsewhere 0.5 eV. Charges that weren't tried can be lower, as the film itself can trap further carriers. A bond is any contact within 0.45 Å of the covalent radii's sum that no third atom bridges at over 80°. Formation energies have the Fermi level at the method's own valence edge, and exchange atoms with fcc Pb and ω-Zr. They leave out what the glass itself gained, where undoing the defect shows a gain. If the Pb held all the change, its formal valence would be the charge plus 4. An atom's spin or share is that in its Voronoi cell.", "charges_tried": ["+1", "0", "−1", "−2"], "site": "5 of 6", "place_angstrom": [2.96, 0.88, 6.88], "bonds_of_the_Zr_that_was_there_in_r2scan": "O at 2.08, O at 2.09, O at 2.13, O at 2.14, O at 2.15, O at 2.18, O at 2.29, O at 2.77 Å", "the_host_cells_atoms_by_number_of_bonds_in_r2scan": {"O": {"2": 2, "3": 42, "4": 27, "5": 1}, "Zr": {"5": 1, "6": 13, "7": 16, "8": 6}}, "structure_before_relaxing_made_from_the_r2scan_host": {"lattice_angstrom": [[11.204, 0.225, 0.148], [0.222, 10.818, -0.21], [0.147, -0.21, 11.094]], "positions_angstrom": {"O1": [10.89, 10.2, 6.5], "O2": [0.36, 4.47, 8.98], "O3": [2.7, 1.7, 4.26], "O4": [1.97, 10.28, 7.81], "O5": [10.08, 2.82, 10.54], "O6": [5.48, 2.83, 4.78], "O7": [5.04, 0.45, 3.21], "O8": [6.17, 8.89, 4.09], "O9": [1.92, 9.09, 10.5], "O10": [4.14, 3.15, 9.76], "O11": [0.84, 1.11, 2.37], "O12": [7.77, 1.85, 2.73], "O13": [2.63, 1.55, 0.39], "O14": [1.19, 3.8, 0.32], "O15": [4.67, 7.08, 9.78], "O16": [3.24, 2.9, 6.46], "O17": [1.28, 7.68, 4.29], "O18": [2.52, 5.21, 7.84], "O19": [7.47, 0.06, 6.06], "O20": [2.7, 5.44, 1.47], "O21": [10.28, 1.81, 4.56], "O22": [6.87, 7.38, 0.7], "O23": [0.3, 4.13, 6.04], "O24": [10.19, 2.56, 7.76], "O25": [10.8, 9.93, 1.43], "O26": [4.38, 7.54, 1.71], "O27": [7.12, 6.85, 3.22], "O28": [11.03, 7.25, 10.78], "O29": [4.79, 0.23, 5.97], "O30": [9.69, 4.94, 4.52], "O31": [9.7, 10.87, 9.05], "O32": [9.7, 5.46, 0.85], "O33": [10.07, 2.91, 2.05], "O34": [9.14, 7.84, 1.9], "O35": [2.51, 10.11, 5.38], "O36": [2.15, 5.13, 4.26], "O37": [9.0, 8.88, 10.55], "O38": [9.23, 0.97, 0.76], "O39": [6.36, 2.26, 7.9], "O40": [8.51, 8.19, 6.68], "O41": [6.8, 10.05, 9.03], "O42": [8.43, 10.26, 3.4], "O43": [9.81, 7.74, 4.38], "O44": [4.18, 0.34, 8.48], "O45": [7.2, 5.64, 5.64], "O46": [0.42, 6.78, 6.59], "O47": [3.89, 7.79, 4.62], "O48": [4.35, 9.53, 10.66], "O49": [1.83, 1.82, 8.64], "O50": [10.95, 10.18, 3.94], "O51": [1.6, 7.66, 1.62], "O52": [2.91, 10.03, 2.82], "O53": [8.48, 4.42, 7.31], "O54": [7.82, 2.66, 5.45], "O55": [4.72, 5.53, 3.45], "O56": [4.66, 5.13, 5.95], "O57": [5.74, 7.42, 6.9], "O58": [7.32, 7.23, 9.29], "O59": [0.99, 1.46, 6.32], "O60": [2.79, 7.69, 7.61], "O61": [0.53, 0.34, 10.2], "O62": [7.14, 1.96, 10.75], "O63": [0.31, 8.46, 8.47], "O64": [6.81, 9.99, 0.74], "O65": [9.6, 6.25, 8.82], "O66": [7.54, 4.67, 2.09], "O67": [2.15, 6.25, 10.26], "O68": [5.98, 4.94, 8.21], "O69": [3.77, 3.03, 2.38], "O70": [11.19, 6.23, 2.79], "O71": [7.97, 4.44, 10.28], "O72": [5.27, 4.54, 0.44], "Zr73": [6.42, 3.89, 6.37], "Zr74": [3.07, 7.94, 0.08], "Zr75": [6.74, 1.24, 4.27], "Zr76": [5.82, 5.89, 1.76], "Zr77": [6.13, 8.51, 10.31], "Zr78": [9.62, 4.12, 9.04], "Zr79": [8.42, 3.24, 0.89], "Zr80": [3.2, 1.03, 2.34], "Zr81": [0.26, 2.06, 0.53], "Zr82": [7.96, 0.06, 10.62], "Zr83": [11.11, 0.8, 8.26], "Zr84": [11.08, 8.49, 2.81], "Zr85": [0.84, 6.49, 8.65], "Zr86": [8.92, 6.85, 10.73], "Zr87": [10.99, 9.47, 10.43], "Zr88": [6.07, 3.49, 9.68], "Zr89": [9.68, 0.8, 2.75], "Zr90": [4.27, 6.28, 7.85], "Zr91": [3.67, 3.69, 4.51], "Zr92": [6.09, 0.3, 7.6], "Zr93": [0.67, 5.75, 0.69], "Zr94": [7.34, 8.83, 2.36], "Zr95": [0.93, 0.61, 4.47], "Zr96": [1.55, 3.49, 7.53], "Zr97": [9.26, 9.5, 5.44], "Zr98": [7.84, 6.55, 7.5], "Zr99": [3.29, 3.73, 0.51], "Zr100": [2.69, -0.08, 9.9], "Zr101": [9.7, 3.31, 5.79], "Zr102": [1.42, 8.63, 6.53], "Zr103": [9.01, 5.92, 2.86], "Zr104": [5.75, 6.85, 4.9], "Zr105": [2.85, 6.77, 3.14], "Zr106": [4.32, 9.78, 4.24], "Zr107": [0.25, 5.83, 4.84], "Pb108": [2.96, 0.88, 6.88]}}, "gap_in_hse06_ev": 5.26, "gap_in_r2scan_ev": 4.09, "levels": [{"charges": "+1/0", "above_valence_edge_in_hse06_ev": 0.55, "below_conduction_edge_in_hse06_ev": 4.71, "above_valence_edge_in_r2scan_ev": 0.28, "notes_on_hse06": ["Here the spin changes on the atoms beside the Pb, and hardly on the Pb itself."]}, {"charges": "0/−1", "above_valence_edge_in_hse06_ev": 3.09, "below_conduction_edge_in_hse06_ev": 2.17, "above_valence_edge_in_r2scan_ev": 2.24}, {"charges": "−1/−2", "above_valence_edge_in_hse06_ev": 2.43, "below_conduction_edge_in_hse06_ev": 2.83, "above_valence_edge_in_r2scan_ev": 1.69}, {"charges": "0/−2", "above_valence_edge_in_hse06_ev": 2.76, "below_conduction_edge_in_hse06_ev": 2.5, "above_valence_edge_in_r2scan_ev": 1.96}], "vertical_levels": [{"from_charge": "+1", "to_charge": "0", "above_valence_edge_in_hse06_ev": 1.89, "below_conduction_edge_in_hse06_ev": 3.36}, {"from_charge": "0", "to_charge": "−1", "above_valence_edge_in_hse06_ev": 4.44, "below_conduction_edge_in_hse06_ev": 0.82}, {"from_charge": "−1", "to_charge": "0", "above_valence_edge_in_hse06_ev": 1.74, "below_conduction_edge_in_hse06_ev": 3.52}, {"from_charge": "−1", "to_charge": "−2", "above_valence_edge_in_hse06_ev": 3.66, "below_conduction_edge_in_hse06_ev": 1.6}, {"from_charge": "−2", "to_charge": "−1", "above_valence_edge_in_hse06_ev": 1.34, "below_conduction_edge_in_hse06_ev": 3.92}], "u_by_charge_in_hse06_ev": {"−1": -0.66}, "states_in_hse06": [{"charge": "+1", "unpaired_electrons": 1, "carriers": "on or beside the defect", "lowest_of_the_charges_tried_at_fermi_levels": "below 0.55 eV", "formation_energy_in_r2scan_ev": 8.65, "correction_included_in_hse06_ev": 0.1, "bonds_of_the_added_Pb": "O at 2.07, O at 2.10, O at 2.18, O at 2.19, O at 2.23, O at 2.30, O at 2.34 Å", "atoms_with_most_spin": [{"atom": "O16", "spin": 0.73, "from_the_added_atom_angstrom": 2.3, "bonds": "Zr at 2.19, Zr at 2.22, Pb at 2.30 Å"}, {"atom": "O59", "spin": 0.17, "from_the_added_atom_angstrom": 2.1, "bonds": "Pb at 2.10, Zr at 2.12, Zr at 2.32, Zr at 2.58 Å"}], "other_minima": [{"uncorrected_energy_over_this_in_hse06_ev": -0.4, "unpaired_electrons": 1, "carriers": "some trapped elsewhere in the film"}, {"uncorrected_energy_over_this_in_hse06_ev": -0.1, "unpaired_electrons": 1, "carriers": "some trapped elsewhere in the film"}], "unpaired_electrons_tried_in_either_method": [1], "starts": {"HSE06": 3, "r²SCAN": 16}, "largest_force_ev_per_angstrom": 0.018, "relaxed_positions_of_atoms_that_moved_over_0.15_angstrom": {"O3": [2.71, 1.9, 4.0], "O11": [0.65, 1.06, 2.32], "O16": [3.19, 3.01, 6.33], "O52": [2.91, 10.23, 2.88], "O59": [1.2, 1.59, 6.22], "O69": [4.02, 3.06, 2.23], "O72": [5.2, 4.7, 0.29], "Zr80": [3.48, 1.08, 2.3], "Zr91": [3.76, 3.77, 4.33], "Zr95": [1.05, 0.63, 4.33]}}, {"charge": "0", "unpaired_electrons": 0, "lowest_of_the_charges_tried_at_fermi_levels": "above 0.55 eV and below 2.76 eV", "formation_energy_in_r2scan_ev": 8.93, "bonds_of_the_added_Pb": "O at 2.10, O at 2.12, O at 2.16, O at 2.20, O at 2.23, O at 2.25, O at 2.41 Å", "unpaired_electrons_tried_in_either_method": [0], "starts": {"HSE06": 1, "r²SCAN": 8}, "largest_force_ev_per_angstrom": 0.035, "relaxed_positions_of_atoms_that_moved_over_0.15_angstrom": {"O3": [2.64, 1.83, 4.15], "O49": [1.7, 1.88, 8.72]}}, {"charge": "−1", "unpaired_electrons": 1, "carriers": "on or beside the defect", "formation_energy_in_r2scan_ev": 11.16, "correction_included_in_hse06_ev": 0.05, "bonds_of_the_added_Pb": "O at 2.22, O at 2.26, O at 2.33, O at 2.36, O at 2.37, O at 2.38, O at 2.54 Å", "atoms_with_most_spin": [{"atom": "Pb108", "spin": 0.3}, {"atom": "O16", "spin": 0.17, "from_the_added_atom_angstrom": 2.3, "bonds": "Zr at 2.04, Zr at 2.06, Pb at 2.26 Å"}, {"atom": "O44", "spin": 0.16, "from_the_added_atom_angstrom": 2.2, "bonds": "Zr at 2.10, Zr at 2.11, Pb at 2.22 Å"}], "unpaired_electrons_tried_in_either_method": [1], "starts": {"HSE06": 1, "r²SCAN": 12}, "largest_force_ev_per_angstrom": 0.024, "relaxed_positions_of_atoms_that_moved_over_0.15_angstrom": {"O16": [3.16, 3.21, 6.38], "O23": [0.18, 4.27, 6.15], "O29": [5.01, 0.08, 5.95], "O44": [4.3, 0.26, 8.63], "O49": [1.63, 1.96, 8.76], "O59": [0.88, 1.61, 6.34], "O60": [3.01, 7.84, 7.43], "Pb108": [3.11, 1.02, 6.91]}}, {"charge": "−2", "unpaired_electrons": 0, "carriers": "on or beside the defect", "lowest_of_the_charges_tried_at_fermi_levels": "above 2.76 eV", "formation_energy_in_r2scan_ev": 12.85, "correction_included_in_hse06_ev": 0.24, "bonds_of_the_added_Pb": "O at 2.35, O at 2.41, O at 2.41, O at 2.45, O at 2.50 Å", "unpaired_electrons_tried_in_either_method": [0, 2], "starts": {"HSE06": 1, "r²SCAN": 19}, "largest_force_ev_per_angstrom": 0.031, "relaxed_positions_of_atoms_that_moved_over_0.15_angstrom": {"O1": [10.96, 10.36, 6.51], "O3": [2.57, 1.79, 4.21], "O6": [5.4, 2.8, 4.96], "O7": [5.01, 0.54, 3.34], "O16": [2.96, 3.44, 6.24], "O18": [2.42, 5.41, 7.87], "O19": [7.65, 0.1, 6.13], "O23": [0.05, 4.41, 6.31], "O24": [9.9, 2.54, 7.83], "O29": [5.09, -0.03, 5.97], "O41": [6.91, 9.92, 9.03], "O44": [4.37, 0.23, 8.71], "O46": [0.53, 6.97, 6.56], "O49": [1.51, 2.04, 8.75], "O52": [3.08, 9.96, 2.68], "O59": [0.69, 1.8, 6.3], "O60": [3.1, 7.93, 7.38], "Zr83": [11.13, 0.95, 8.35], "Zr85": [0.66, 6.48, 8.62], "Zr95": [0.84, 0.71, 4.62], "Zr102": [1.53, 8.79, 6.63], "Pb108": [3.19, 1.13, 6.89]}}]}